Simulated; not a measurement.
{"step": "CH3CH2OH* → CH2CH2OH* + H*", "covered_by": "dmbd*, 2 in the cell, or 1.3 a nm²", "abbreviations": {"dmbd": "2,3-dimethylbutadiene, C6H10"}, "face": "Ru(0001)", "about": "Part of a network of reactions for the thermal atomic layer deposition of Ru on itself. The slab was cut from the crystal at rev-vdW-DF2's lattice (a = 2.711, c = 4.276 Å), and is 6.4 Å thick, with its lowest 50% of atoms held. In rev-vdW-DF2's tests of this slab with Cl, CO and an adatom, a finer k-mesh than the energies' moved an energy of adsorption by up to 0.01 eV (0.5%), a wider cell (where the site was the same) by 0.01 eV (0.6%), and more held layers by 0.07 eV (3.3%), where the percentages are of those energies' mean size.", "method": "Plane-wave PAW DFT in our DFT code. rev-vdW-DF2 made the structures and vibrations, from starts that learned potentials proposed, and r²SCAN+rVV10, optB88-vdW and RPBE are single points on those structures. optB88-vdW is close kin to rev-vdW-DF2, so their agreement shows little. RPBE has no dispersion, so it binds large fragments too weakly, to the slab and to each other. A star marks what is adsorbed. Energies are electronic, with no zero-point energy unless they say so. PET-MAD ran with D3 dispersion. The slab is Ru100, with its lowest 50 atoms held, in a cell of 1.59 nm² by 25 Å, with a dipole correction. Its k-mesh is 2×2 shifted for structures and 3×3 shifted for energies, which are extrapolated from a Gaussian smearing of 0.2 eV. Each energy had a search for lower electronic states. rev-vdW-DF2's also tested for a magnet, and the other methods have spin only where it found one. In a bond or a structure the slab's atoms are marked (s) and the layer's (l), and z is from the slab's highest atom under the layer alone. Atoms count as bonded within 1.22 times the sum of their covalent radii plus 0.1 Å, and hollows of different stacking aren't told apart. Wavenumbers are with the slab held still, so by the reduced mass the stretch of a bond to one of its atoms is too low, by up to about half where that atom is much the lighter. The layer is held still too, so the stretch of a heavy atom's bond to one of its light atoms can be several times too low. The layer's copies are spectators, and whatever the equation names is added to them. Every structure has that same count, which stay whole on the slab but are arranged anew, and its energy is taken against the layer alone, as its own search arranged it, which needn't be the lowest way. What is added can squeeze the spectators into the rest of a small cell, which can cost more than on a wide face at this coverage. Only a metal atom that is added, bare or in a complex, may bond to spectators, and not if one of its ligands is their like. Any other bond to one counts as another species, and so as another step. Whether such a layer would form, or last at a process's temperature, isn't tested here. Each reactant and product is at its lowest found, in a cell of its own with the whole layer.", "the_layer_alone_in_rev-vdW-DF2": {"copies_by_their_bonds": {"C to 1 Ru (×2); C to 2 Ru; C to 3 Ru; H to 1 Ru (×2)": 1, "C to 1 Ru (×3); C to 3 Ru": 1}}, "search": "The learned potential PET-MAD began 18 scans and 40 guesses with the bonds half made, tried tops in 64 further arrangements of the spectators, and refined the lowest. DFT tried 3 of its lowest paths, and a lower one may exist. Moves between sites, of the spectators too, are taken to be faster than the step.", "known_errors": ["Against 15 barriers of small molecules on Ru, Rh, Ir and NiAl, derived from measurements (three are those of functionals that match molecular beams, one of them RPBE), the mean absolute error was 0.41 eV (46% of the mean size) in rev-vdW-DF2, 0.50 (55%) in r²SCAN+rVV10, 0.35 (39%) in optB88-vdW and 0.16 (18%) in RPBE. On average rev-vdW-DF2 put the 7 from the gas 0.56 eV (77%) too low, the 5 splittings on the surface 0.29 eV (31%) too low and the 3 recombinations 0.28 eV (22%) too high. In rev-vdW-DF2, 29 differences between them of over 0.2 eV (0.87 on average) were 58% off, and 86% had the right sign. So rev-vdW-DF2 missed our pass mark (0.2 eV and 25%, with differences under 50% off and 85% right in sign). RPBE met it. Trends between faces are barely tested. No measured case had a halogen, a precursor or a large ligand, or was on Mo or a silicide.", "That check is of clean faces. Among spectators only two values were checked, water's binding among O on Ru and CO's barrier to burning among O on Rh (with 0.44 of a layer, against the measured 0.5), and the mean absolute error was 0.18 eV (20% of the mean size) in rev-vdW-DF2, 0.33 (37%) in r²SCAN+rVV10, 0.18 (21%) in optB88-vdW and 0.27 (30%) in RPBE. These are too few for a pass.", "A lower arrangement may exist. A fragment that is no step's reactant has seldom had such a start.", "Of 161 random states and tops on covered faces, a search twice as long from another seed found one lower by over 0.1 eV for 29 (18%), by 1.12 eV at most, and only a higher one for 25. It found one for 1 of the 2 that had none.", "In 14 random cases with no spin in the narrower cells, VASP's r²SCAN+rVV10 gave the saddles' heights over their two ends within 0.008 eV of this program's on average (1.0% of their mean size), and 0.04 eV at worst."], "outcome": "The top is a saddle that was converged on DFT's forces, with a negative curvature along its mode. DFT relaxations from its two sides gave the structures before and after it. Those could stop at 0.05 eV/Å, so either may be a shelf and no true minimum.", "top_above_the_reactants_eV": {"covered": {"rev-vdW-DF2": 0.67, "r²SCAN+rVV10": 0.67, "optB88-vdW": 0.76, "RPBE": 0.96, "range": "0.29 eV, 38% of their mean size (0.09 eV without RPBE)"}, "clean": {"rev-vdW-DF2": 0.59, "r²SCAN+rVV10": 0.56, "optB88-vdW": 0.7, "RPBE": 0.87}}, "top_above_the_free_molecule_eV": {"covered": {"rev-vdW-DF2": -0.07, "r²SCAN+rVV10": -0.24, "optB88-vdW": -0.04, "RPBE": 1.07, "range": "1.31 eV, 369% of their mean size (0.20 eV without RPBE)", "signs": "differ, but only by RPBE's"}, "clean": {"rev-vdW-DF2": -0.24, "r²SCAN+rVV10": -0.45, "optB88-vdW": -0.17, "RPBE": 0.84}}, "top_above_the_products_eV": {"covered": {"rev-vdW-DF2": 0.78, "r²SCAN+rVV10": 0.82, "optB88-vdW": 0.72, "RPBE": 0.77, "range": "0.10 eV, 13% of their mean size (0.10 eV without RPBE)"}, "clean": {"rev-vdW-DF2": 0.85, "r²SCAN+rVV10": 0.95, "optB88-vdW": 0.81, "RPBE": 0.74}}, "reaction_energy_eV": {"covered": {"rev-vdW-DF2": -0.12, "r²SCAN+rVV10": -0.16, "optB88-vdW": 0.05, "RPBE": 0.19, "range": "0.35 eV, 269% of their mean size (0.21 eV without RPBE)", "signs": "differ"}, "clean": {"rev-vdW-DF2": -0.26, "r²SCAN+rVV10": -0.38, "optB88-vdW": -0.11, "RPBE": 0.13}}, "rise_of_the_top_from_the_clean_face_eV": {"rev-vdW-DF2": 0.17, "r²SCAN+rVV10": 0.21, "optB88-vdW": 0.13, "RPBE": 0.23, "range": "0.10 eV, 54% of their mean size (0.08 eV without RPBE)", "signs": "agree"}, "rates": {"about": "By transition-state theory, at kT/h over the highest in free energy of the top and the two sides, with no tunnelling, diffusion or count of equivalent paths. Where two fragments meet, a constant is per site, and is to be multiplied by both coverages. The adsorbate's atoms vibrate harmonically on a rigid slab, with imaginary modes and those under 50 cm⁻¹ raised to that, which understates the entropy of what is loosely bound. They leave out the layer's own vibrations and the entropy of its arrangements.", "°C": [200, 300, 400], "forward": {"rev-vdW-DF2_zero_point_change_to_the_top_eV": -0.15, "rev-vdW-DF2_prefactor_over_the_top_at_300_°C_per_s": "8.0e+11", "log10_rate_constant_per_s": {"rev-vdW-DF2": [6.4, 7.4, 8.1], "r²SCAN+rVV10": [6.4, 7.4, 8.1], "optB88-vdW": [5.4, 6.5, 7.4], "RPBE": [3.3, 4.8, 5.9], "range": [3.1, 2.6, 2.2], "range_without_RPBE": [1.0, 0.9, 0.7]}}, "backward": {"rev-vdW-DF2_zero_point_change_to_the_top_eV": -0.02, "rev-vdW-DF2_prefactor_over_the_top_at_300_°C_per_s": "1.1e+13", "log10_rate_constant_per_s": {"rev-vdW-DF2": [4.8, 6.3, 7.3], "r²SCAN+rVV10": [4.4, 5.9, 7.0], "optB88-vdW": [5.5, 6.9, 7.8], "RPBE": [5.0, 6.4, 7.5], "range": [1.1, 1.0, 0.8], "range_without_RPBE": [1.1, 1.0, 0.8]}}, "from_the_gas": {"about": "Of an ideal gas that is trapped at every collision, and then either leaves or takes this step, on 15 sites a nm². It assumes a free way to where the path begins, which may be a ready hole in the layer, so the real chance may be orders of magnitude lower.", "collisions_per_site_and_s_at_10_Pa": [12000.0, 11000.0, 10000.0], "log10_chance_per_collision_if_the_way_in_is_free": {"rev-vdW-DF2": [-2.8, -3.0, -3.1], "r²SCAN+rVV10": [-1.0, -1.5, -1.9], "optB88-vdW": [-3.1, -3.3, -3.4], "RPBE": [-15.0, -13.1, -11.7], "range": [14.0, 11.6, 9.8], "range_without_RPBE": [2.1, 1.8, 1.5]}}}, "in_rev-vdW-DF2": {"apart": {"CH3CH2OH*": "O to 1 Ru", "CH2CH2OH*": "C to 1 Ru; O to 1 Ru", "H*": "H to 3 Ru"}, "along_the_path": {"before": {"eV_against_the_top_on_the_structures_mesh": -0.64, "parting_C1–H3_Å": 1.1, "bonded": "O to 1 Ru"}, "top": {"eV_against_the_top_on_the_structures_mesh": 0.0, "parting_C1–H3_Å": 1.5, "bonded": "C to 1 Ru; H to 1 Ru; O to 1 Ru"}, "after": {"eV_against_the_top_on_the_structures_mesh": -0.79, "parting_C1–H3_Å": 2.87, "bonded": "C to 2 Ru; H to 3 Ru; H to 1 Ru; O to 1 Ru"}}, "at_the_top": {"bonds_to_the_slab_Å": {"C1–Ru(s)": [2.32], "H3–Ru(s)": [1.7], "O8–Ru(s)": [2.27]}, "own_bonds_Å": {"C1–H2": 1.1, "C1–H4": 1.1, "C1–C5": 1.51, "C5–H6": 1.11, "C5–H7": 1.1, "C5–O8": 1.45, "O8–H9": 0.98}, "bader_charge_e": -0.18, "bader_charges_e": {"C1": -0.17, "H2": 0.01, "H3": -0.03, "H4": 0.03, "C5": 0.45, "H6": 0.01, "H7": 0.02, "O8": -1.05, "H9": 0.54}, "work_function_eV": {"the_layer_alone": 4.05, "with_it": 3.73}, "wavenumbers_cm-1": "967i 90 116 126 189 262 343 375 484 537 712 868 902 1016 1034 1130 1198 1288 1341 1378 1420 1734 2892 2914 2931 2957 3426", "to_the_nearest_spectators_Å": ["H7–H(l) 2.51", "O8–H(l) 2.79"], "structure_Å": "C1 0.00 0.00 2.28; H2 0.76 -0.48 2.92; H3 1.11 0.09 1.27; H4 -0.90 -0.64 2.35; C5 -0.25 1.39 2.81; H6 -0.46 1.38 3.89; H7 0.61 2.06 2.63; O8 -1.36 2.07 2.16; H9 -2.16 1.50 2.21; Ru(s) 0.05 -0.12 -0.03; Ru(s) -1.32 2.21 -0.10; H(l) 3.12 2.08 2.56; H(l) -2.33 4.66 1.76"}}, "notes": ["Some of the clean face's values are from a cell of another width.", "In RPBE the reactant lies above the free molecule at this structure, so barriers and rates from that state mean little there."], "doubts": ["The barrier to getting through the layer from the gas has no estimate here, and may be what limits this step."], "run_times": ["a search for a fragment's layers with the learned potential PET-MAD (212 atoms): 4,407 s on 16 vCPUs (AMD EPYC).", "anneals by molecular dynamics, and relaxations with a learned potential, and not DFT (132 atoms): 113 s on one shared H100.", "relaxations with a learned potential, and not DFT (132 atoms): 1 s on one shared H100.", "rev-vdW-DF2 relaxation of a slab in our DFT code, 4 runs (132 atoms): 158 to 423 s each on 16 vCPUs (AMD EPYC).", "a run of our DFT code that needed more memory (132 atoms): 815 s on 16 vCPUs (AMD EPYC).", "rev-vdW-DF2 single point on a slab in our DFT code, with a search for lower electronic states (132 atoms): 463 s on 32 vCPUs (AMD EPYC).", "a search for a fragment's poses with the learned potential PET-MAD (109 atoms): 677 s on 16 vCPUs (AMD EPYC).", "a search for a step's saddles with the learned potential PET-MAD, 2 runs (109 to 141 atoms): 1,045 to 2,043 s each on 16 vCPUs (Intel Xeon).", "a search for a fragment's poses among spectators with the learned potential PET-MAD (141 atoms): 581 s on 16 vCPUs (Intel Xeon).", "rev-vdW-DF2 search for a saddle and its ends in our DFT code, with the learned potential PET-MAD choosing the steps (141 atoms): 4,429 s on 16 vCPUs (Intel Xeon).", "r²SCAN+rVV10 single point on a slab in our DFT code, with a search for lower electronic states, 2 runs (132 to 141 atoms): 340 to 349 s each on 16 vCPUs (AMD EPYC).", "optB88-vdW single point on a slab in our DFT code, with a search for lower electronic states, 2 runs (132 to 141 atoms): 102 to 120 s each on 16 vCPUs (AMD EPYC).", "RPBE single point on a slab in our DFT code, with a search for lower electronic states, 2 runs (132 to 141 atoms): 103 to 150 s each on 16 vCPUs (AMD EPYC).", "rev-vdW-DF2 single point on a slab in our DFT code, with a search for lower electronic states, 2 runs (132 to 141 atoms): 83 to 839 s each on 16 vCPUs (AMD EPYC).", "rev-vdW-DF2 force constants of an adsorbate by finite differences in our DFT code, 2 runs (141 atoms): 898 to 1,426 s each on 16 vCPUs (AMD EPYC, Intel Xeon)."]}